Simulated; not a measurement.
{"formula": "Li2NbO2N", "space_group": "C2/c", "property": "orbital make-up of the electronic states", "method": {"name": "r²SCAN, with Löwdin's projections of the states", "program": "our DFT code", "known_error": "In our tests on 61 crystals, our DFT code and VASP agreed within 0.05 eV on a centre and 1 point on a share nine times in ten, but another choice of orbitals often changes a share by 10 to 60% of itself, and typically moves a centre by 0.1 eV, or by 0.3 for an early metal's d and 0.7 for a metal's p."}, "notes": ["Our DFT code projects the states on free atoms' orbitals, made orthogonal by Löwdin's method, and our own script averages over energy, so counts and shares are approximate.", "A shell's centre is the mean energy of the middle 80% of its filled states, over all its element's atoms, and its marks are the means around their 10% and 90% points. Its count includes its share of the bonds, so a formally empty shell has one too.", "What a shell has below the lowest energy that is counted, as in the 2s bands of N, O and F, is left out, so its count can be short.", "Energies are from the valence-band top, and states are counted down to −12 eV. A shell may have gaps between its marks, so its centre is a mean and needn't be a level. Weight in a distant band can pull a mark far out, and the centre too.", "The shares of the highest filled and the lowest empty state are means over any states that are degenerate with them. Those within 0.3 eV can differ, since a flatter band nearby can outweigh that state.", "The rest of the states lies in shells that aren't named, such as most elements' outer s, or in no orbital, as between the atoms. Most metals' empty p shells aren't projected on, so their neighbours' counts and shares take in part of that weight.", "The remaining notes are on the crystal's structure and ground state.", "The gap in r²SCAN is typically 20 to 30% too narrow, by our tests."], "structure": {"cell": {"a": 5.324, "b": 8.984, "c": 5.193, "beta": 111.5}, "sites": [["Li", "4e", 0, 0.2439, 0.25], ["Li", "4e", 0, 0.9289, 0.25], ["Nb", "4e", 0, 0.608, 0.25], ["O", "8f", 0.2224, 0.4258, 0.519], ["N", "4c", 0.25, 0.25, 0]], "relaxed_in": "r²SCAN", "starting_structure": "a calculated one, made by putting other elements into a structure from the Materials Project or the Crystallography Open Database and relaxing it with the learned potential PET-OMat"}, "values": {"filled_shells": {"Nb 4d": {"electrons_per_atom": 2.7, "centre_eV": -3.87, "lower_mark_eV": -5.0, "upper_mark_eV": -1.7}, "O 2p": {"electrons_per_atom": 5.1, "centre_eV": -2.99, "lower_mark_eV": -4.9, "upper_mark_eV": -1.2}, "N 2p": {"electrons_per_atom": 4.2, "centre_eV": -2.11, "lower_mark_eV": -4.4, "upper_mark_eV": -0.6}}, "shares_within_0.3_eV_of_the_valence_band_top_percent": {"N 2p": 80, "O 2p": 14, "Nb 4d": 4, "the rest": 3}, "shares_within_0.3_eV_of_the_conduction_band_bottom_percent": {"Nb 4d": 88, "O 2p": 5, "N 2p": 3, "the rest": 3}, "shares_of_the_highest_filled_state_percent": {"N 2p": 82, "O 2p": 16, "Nb 4d": 1, "the rest": 2}, "shares_of_the_lowest_empty_state_percent": {"Nb 4d": 93, "O 2p": 3, "the rest": 3}}, "ground_state": {"method": "r²SCAN", "program": "our DFT code", "energy_above_hull_meV_per_atom": 18, "magnetic_order": "none"}, "run_times": {"this_property": ["Our DFT code, r²SCAN single point with density of states (12 atoms, 180 k-points, 2,028-point k-mesh for the density of states): 16 s on 16 vCPUs (Intel Xeon)."]}}